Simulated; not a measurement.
{"formula": "PbS", "space_group": "Fm-3m", "property": "band gap", "method": {"name": "HSE06, without phonons or spin–orbit coupling, but for the values that name the coupling", "program": "dft", "known_error": "In our tests on 56 compounds of Tl, Pb or Bi, HSE06 without spin–orbit coupling missed the measured gap by 0.5 eV on average, and was usually too wide."}, "notes": ["The change that spin–orbit coupling makes to the gap is from HSE06 made self-consistent with it.", "The gap with the coupling is the one to compare with measurement.", "In our tests on 16 gaps under 4 eV, HSE06 with the coupling was 0.2 eV narrower than measured on average, and it can be 1 eV narrower in an ionic crystal.", "The remaining notes are on the crystal's structure and ground state.", "The ground state's two gaps alone don't show whether spin–orbit coupling has inverted the bands."], "caution": "Some of these results are doubtful; see the notes after them.", "structure": {"cell": {"a": 5.941}, "sites": [["Pb", "4a", 0, 0, 0], ["S", "4b", 0.5, 0.5, 0.5]], "relaxed_in": "r²SCAN+rVV10", "starting_structure": "a calculated one from the Materials Project"}, "values": {"band_gap_eV": 0.8, "gap_type": "direct", "valence_top_at": "L", "conduction_bottom_at": "L", "least_direct_gap_eV": 0.8, "band_gap_with_spin_orbit_eV": 0.3, "least_direct_gap_with_spin_orbit_eV": 0.3}, "measured": ["The measured band gap is 0.289 eV, at 4.2 K, by infrared absorption spectroscopy, on a natural sample, taken here to be of the form with space group Fm-3m (Lian, thesis, 2005).", "A measured gap includes the effects of vibrations and of spin–orbit coupling, which usually narrow it, and an optical one is lower again by the exciton's binding. Where the gap is indirect, a value that isn't said to be direct or indirect may be the lowest direct gap.", "Measured: band gap 0.42 eV (300 K).", "Measured: band gap 0.41 eV (direct).", "Measured: band gap 0.42 eV (NaCl type).", "Measured: smallest direct gap 0.41 eV (rocksalt, 300 K, direct).", "Measured: smallest direct gap 0.41 eV (rocksalt, 300 K)."], "ground_state": {"method": "r²SCAN+rVV10", "program": "dft", "energy_above_hull_meV_per_atom": 0, "band_gap_eV": 0.58, "band_gap_with_spin_orbit_eV": 0.1, "magnetic_order": "none"}, "notes_on_the_results": {"notes": ["In so narrow a gap the coupling may have inverted the bands, which this calculation doesn't check.", "The remaining notes are on the crystal's structure and ground state.", "The crystal's relaxation began in space group Pnma with 8 atoms in the primitive cell, and ended within 0.03 Å of the higher symmetry of space group Fm-3m."]}, "run_times": {"this_property": ["HSE06 single point with band energies (2 atoms, 7×7×7 k-mesh, bands at 1 k-point): 11 s on 16 vCPUs (AMD EPYC).", "HSE06+SOC single point with band energies, 3 runs (2 atoms, 7×7×7 k-mesh): from 26 s to 29 s (both of those: bands at 3 k-points) on 16 vCPUs (AMD EPYC), summing to 83 s.", "Together these used 25 vCPU-minutes."]}}